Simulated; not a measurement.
{"series": "Wet etching by peracetic acid, as an oxidant, with 3 further water molecules: Ge(OH)–GeH₃, with SiH₃ or GeH₃ on the centre", "what_changes": "the number of GeH₃ groups on the centre", "about": "These values are gathered from the members' own records, and the series may have further members that aren't given here. A pair of members is compared in the methods that have both. The methods disagree on it if two put it in opposite orders, each by more than any stated margin, and it's otherwise too close to tell if one is within that margin. Signs are counted likewise. A percentage is null where the mean size is within the margin. Agreement between methods doesn't show that they're right.", "quantities": [{"quantity": "the free-energy barrier at 25 °C, in kJ/mol, as the largest rise from the separate reactants, their complex or an intermediate", "methods_and_checks": ["Each cluster is a free molecule, whose name gives the bond that breaks after a dash, or as atoms 1 and 2 of its SMILES, and one step's rate isn't a film's etch rate. The functionals' values are def2-TZVPD single points by PySCF 2.15.1, in SMD water unless another continuum is named, on B3LYP-D4's structures, which a learned potential proposed, and with B3LYP-D4's vibrations. Any CCSD(T) is Psi4 1.11's DLPNO, with MP2's correction to the basis limit and ωB97M-V's solvation. The separate reactants are the cluster alone, and the etchant with its waters, each at 1 mol/L but for water, which is pure. Every method's barrier is along the path whose top is the lowest found by ωB97M-V, though it may start from a minimum beside that path, and every method's highest free energy is on that same path, which needn't be the lowest by the other methods. These calculations missed their check against measurements. ωB97M-V's barriers are 13 kJ/mol (17%) off on average for molecules in water, and order 49 of 53 clearly different pairs rightly, but its differences are about as far off as the measured ones are large. Against films' etch rates it's 27 kJ/mol (30%) off for Si, Ge and their compounds, and 44 (54%) too low for metals' oxides. It orders only 24 of 35 clear pairs of films rightly, and wrongly makes nitride faster than silica in dilute HF, and Ge slower than Si in H₂O₂.", "In our oxidations by peroxides, ωB97M-V is on average 14 kJ/mol (about 12% of the barrier) above CCSD(T) at 100 highest saddles whose O–O is over 1.7 Å, by up to 49, but on average level with it at 292 shorter ones. So a barrier with a long O–O is probably too high, and its choice between two mechanisms with unlike O–O lengths is unreliable.", "The products' complex is the lowest oxidised form that was found, which may lie further steps beyond the last saddle."], "members": [{"member": "Ge(SiH₃)₂(OH)–GeH₃", "note": "Oxidation in one step. Its record lists a doubt.", "ωB97M-V": 123.8, "PBE0-D3(BJ)": 111.0, "LC-ωPBE-D3(BJ)": 144.9, "ωB97M-V in C-PCM": 127.4}, {"member": "Ge(GeH₃)(SiH₃)(OH)–GeH₃", "note": "Oxidation in one step. Its record lists a doubt.", "ωB97M-V": 119.6, "PBE0-D3(BJ)": 107.1, "r²SCAN-D4": 79.4, "LC-ωPBE-D3(BJ)": 140.3, "ωB97M-V in C-PCM": 126.6}, {"member": "Ge(GeH₃)₂(OH)–GeH₃", "note": "Oxidation in one step. Its record lists a doubt.", "ωB97M-V": 119.4, "PBE0-D3(BJ)": 107.1, "r²SCAN-D4": 79.6, "LC-ωPBE-D3(BJ)": 140.2, "ωB97M-V in C-PCM": 123.7}]}, {"quantity": "the path's highest free energy above the separate reactants at 25 °C, in kJ/mol", "methods_and_checks": ["Each cluster is a free molecule, whose name gives the bond that breaks after a dash, or as atoms 1 and 2 of its SMILES, and one step's rate isn't a film's etch rate. The functionals' values are def2-TZVPD single points by PySCF 2.15.1, in SMD water unless another continuum is named, on B3LYP-D4's structures, which a learned potential proposed, and with B3LYP-D4's vibrations. Any CCSD(T) is Psi4 1.11's DLPNO, with MP2's correction to the basis limit and ωB97M-V's solvation. The separate reactants are the cluster alone, and the etchant with its waters, each at 1 mol/L but for water, which is pure. Every method's barrier is along the path whose top is the lowest found by ωB97M-V, though it may start from a minimum beside that path, and every method's highest free energy is on that same path, which needn't be the lowest by the other methods. These calculations missed their check against measurements. ωB97M-V's barriers are 13 kJ/mol (17%) off on average for molecules in water, and order 49 of 53 clearly different pairs rightly, but its differences are about as far off as the measured ones are large. Against films' etch rates it's 27 kJ/mol (30%) off for Si, Ge and their compounds, and 44 (54%) too low for metals' oxides. It orders only 24 of 35 clear pairs of films rightly, and wrongly makes nitride faster than silica in dilute HF, and Ge slower than Si in H₂O₂.", "In our oxidations by peroxides, ωB97M-V is on average 14 kJ/mol (about 12% of the barrier) above CCSD(T) at 100 highest saddles whose O–O is over 1.7 Å, by up to 49, but on average level with it at 292 shorter ones. So a barrier with a long O–O is probably too high, and its choice between two mechanisms with unlike O–O lengths is unreliable.", "The products' complex is the lowest oxidised form that was found, which may lie further steps beyond the last saddle."], "members": [{"member": "Ge(SiH₃)₂(OH)–GeH₃", "ωB97M-V": 123.8, "PBE0-D3(BJ)": 111.0, "LC-ωPBE-D3(BJ)": 144.9, "ωB97M-V in C-PCM": 127.4}, {"member": "Ge(GeH₃)(SiH₃)(OH)–GeH₃", "ωB97M-V": 119.6, "PBE0-D3(BJ)": 107.1, "r²SCAN-D4": 79.4, "LC-ωPBE-D3(BJ)": 140.3, "ωB97M-V in C-PCM": 126.6}, {"member": "Ge(GeH₃)₂(OH)–GeH₃", "ωB97M-V": 119.4, "PBE0-D3(BJ)": 107.1, "r²SCAN-D4": 79.6, "LC-ωPBE-D3(BJ)": 140.2, "ωB97M-V in C-PCM": 123.7}]}, {"quantity": "the free energy of the whole reaction with the neutral reagent, between separate molecules with no explicit water at 25 °C, in kJ/mol", "methods_and_checks": ["Each cluster is a free molecule, whose name gives the bond that breaks after a dash, or as atoms 1 and 2 of its SMILES, and one step's rate isn't a film's etch rate. The functionals' values are def2-TZVPD single points by PySCF 2.15.1, in SMD water unless another continuum is named, on B3LYP-D4's structures, which a learned potential proposed, and with B3LYP-D4's vibrations. Any CCSD(T) is Psi4 1.11's DLPNO, with MP2's correction to the basis limit and ωB97M-V's solvation. The separate reactants are the cluster alone, and the etchant with its waters, each at 1 mol/L but for water, which is pure.", "Against eight measured equilibria, ωB97M-V's net reactions are 28 kJ/mol (109%) too favourable for the four in which HF replaces a borate's OH, and 6 (47%) off on average for the rest."], "members": [{"member": "Ge(SiH₃)₂(OH)–GeH₃", "ωB97M-V": -363.6, "PBE0-D3(BJ)": -343.3, "r²SCAN-D4": -347.2, "LC-ωPBE-D3(BJ)": -361.9, "CCSD(T)": -366.3, "ωB97M-V in C-PCM": -359.2}, {"member": "Ge(GeH₃)(SiH₃)(OH)–GeH₃", "ωB97M-V": -365.5, "PBE0-D3(BJ)": -345.4, "r²SCAN-D4": -349.2, "LC-ωPBE-D3(BJ)": -364.1, "CCSD(T)": -368.3, "ωB97M-V in C-PCM": -358.7}, {"member": "Ge(GeH₃)₂(OH)–GeH₃", "ωB97M-V": -367.2, "PBE0-D3(BJ)": -347.2, "r²SCAN-D4": -351.0, "LC-ωPBE-D3(BJ)": -365.9, "CCSD(T)": -369.4, "ωB97M-V in C-PCM": -359.8}], "agreement": {"margin": 4.0, "all methods": {"on_each_member's_sign": {"agree": 3, "disagree": 0}, "on_each_pair's_order": {"agree": 0, "disagree": 0, "too_close_to_tell": 3}}, "PBE0-D3(BJ) against ωB97M-V": {"on_each_member's_sign": {"agree": 3, "disagree": 0}, "on_each_pair's_order": {"agree": 0, "disagree": 0, "too_close_to_tell": 3}, "mean_difference": 20.1, "mean_absolute_difference_as_percent_of_the_mean_size": 5.5, "mean_absolute_difference_in_changes_between_members_as_percent_of_their_mean_size": null}, "r²SCAN-D4 against ωB97M-V": {"on_each_member's_sign": {"agree": 3, "disagree": 0}, "on_each_pair's_order": {"agree": 0, "disagree": 0, "too_close_to_tell": 3}, "mean_difference": 16.3, "mean_absolute_difference_as_percent_of_the_mean_size": 4.5, "mean_absolute_difference_in_changes_between_members_as_percent_of_their_mean_size": null}, "LC-ωPBE-D3(BJ) against ωB97M-V": {"on_each_member's_sign": {"agree": 3, "disagree": 0}, "on_each_pair's_order": {"agree": 0, "disagree": 0, "too_close_to_tell": 3}, "mean_difference": 1.47, "mean_absolute_difference_as_percent_of_the_mean_size": 0.4, "mean_absolute_difference_in_changes_between_members_as_percent_of_their_mean_size": null}, "CCSD(T) against ωB97M-V": {"on_each_member's_sign": {"agree": 3, "disagree": 0}, "on_each_pair's_order": {"agree": 0, "disagree": 0, "too_close_to_tell": 3}, "mean_difference": -2.57, "mean_absolute_difference_as_percent_of_the_mean_size": 0.7, "mean_absolute_difference_in_changes_between_members_as_percent_of_their_mean_size": null}, "ωB97M-V in C-PCM against ωB97M-V": {"on_each_member's_sign": {"agree": 3, "disagree": 0}, "on_each_pair's_order": {"agree": 0, "disagree": 0, "too_close_to_tell": 3}, "mean_difference": 6.2, "mean_absolute_difference_as_percent_of_the_mean_size": 1.7, "mean_absolute_difference_in_changes_between_members_as_percent_of_their_mean_size": null}}}]}